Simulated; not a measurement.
{"formula": "Sc3In", "space_group": "P6_3/mmc", "property": "sound speeds, the Debye temperature, and rough estimates of the thermal conductivity", "method": {"name": "Christoffel's equation for sound, starting from the crystal as relaxed in revPBE+D3", "program": "dft", "run_in": "revPBE+D3", "by_quantity": ["Debye temperature, longitudinal speed of sound, transverse speed of sound: revPBE+D3, from the elastic constants"], "in_general": "The elastic constants, from strained cells in the ground state's own method, give the speeds and the Debye temperature. Cahill's model gives the conductivity of a glass, and Slack's formula a rough one for the crystal, with no scattering calculated and the anharmonicity guessed from Poisson's ratio. In our test on 51 measured crystals, with r²SCAN's elastic constants, Slack's was typically off by a factor of 2.6, either way. The ground state's own program gives the stresses. Our own scripts fit the elastic constants to them, and apply the published formulas."}, "values": {"longitudinal_sound_speed_of_a_polycrystal_in_km/s": 5.27, "shear_sound_speed_of_a_polycrystal_in_km/s": 3.13, "Debye_mean_of_the_sound_speeds_in_km/s": 3.46, "highest_sound_speed_in_any_direction_in_km/s": 5.41, "lowest_sound_speed_in_any_direction_in_km/s": 2.99, "acoustic_impedance_of_a_polycrystal_in_MRayl": 24.9, "Debye_temperature_from_the_elastic_constants_in_K": 368, "least_lattice_thermal_conductivity_at_300_K_by_Cahill's_model_in_W/(m_K)": 0.75, "lattice_thermal_conductivity_at_300_K_by_Slack's_formula_in_W/(m_K)": null}, "structure": {"cell": {"a": 6.291, "c": 5.122}, "sites": [["Sc", "6h", 0.8314, 0.6628, 0.25], ["In", "2c", "1/3", "2/3", 0.25]], "relaxed_in": "revPBE+D3", "starting_structure": "a measured one from the Crystallography Open Database"}, "notes_on_the_results": {"notes": ["Sound, from the elastic constants by the DFT code's revPBE+D3: in a polycrystal 5.27 km/s lengthwise and 3.13 in shear, from a bulk modulus of 69.5 GPa, a shear modulus of 46.2 GPa and a density of 4.72 g/cm³. Its acoustic impedance is 24.9 MRayl.", "The three waves' speeds in km/s are 5.20, 3.20 and 2.99 along a; 5.41, 3.20 and 3.20 along c. Over all directions they range from 2.99 to 5.41.", "Debye temperature: 368 K, from a mean speed of 3.46 km/s, which is over the single crystal's directions and weights the slowest waves most.", "Cahill's model gives 0.75 W/(m K) at 300 K for the conductivity that its lattice would have as a glass, which is roughly the least that it could have.", "In revPBE+D3 it is a metal, whose electrons carry and scatter heat, so Slack's estimate is left out."]}, "run_times": {"this_calculation": ["revPBE+D3 relaxation in a fixed cell for the elastic constants, 5 runs (8 atoms, 1,573 k-points, spin-polarised): from 14 s (3 steps) to 2.5 min (4 steps) on 16 vCPUs, summing to 5.8 min."]}}